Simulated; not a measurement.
{"series": "Ions by the loss of Cp from TiCp(OMe)ₙ, in the gas", "what_changes": "the number of OMe ligands, n", "about": "These values are gathered from the members' own records, and the series may have further members that aren't given here. A pair of members is compared in the methods that have both. The methods disagree on it if two put it in opposite orders, each by more than any stated margin, and it's otherwise too close to tell if one is within that margin. Signs are counted likewise. A percentage is null where the mean size is within the margin. Agreement between methods doesn't show that they're right.", "quantities": [{"quantity": "the threshold at 0 K of dissociative attachment, with the electron on what is lost, in eV", "methods_and_checks": ["A threshold is the least energy that an electron has to bring for the parts at rest, with no barrier or resonance calculated, and a negative one means that the step gives out energy. Single points in PySCF, in a triple-zeta basis with diffuse functions (quadruple zeta for CCSD(T)), on ωB97X-D3(BJ) structures, with a shared spin–orbit shift and, unless the value is vertical, zero-point energy. A member may never have been made. Each ion has the lowest form that any start reached. Other isomers weren't searched for, and may lie lower. Thresholds of attachment aren't checked against measurements."], "members": [{"member": "e⁻ + TiCp → Ti + Cp⁻", "note": "The methods disagree on the spin of Ti: the quintet is lower in r²SCAN-D4, by up to 0.37 eV. The relaxed Ti is taken as the triplet in every method. The doublet of TiCp lies too close to its quartet to be sure of its spin.", "ωB97M-V": 1.6, "PBE0-D3(BJ)": 2.06, "r²SCAN-D4": 2.38, "B2GP-PLYP-D3(BJ)": 1.66, "CCSD(T)": 1.79}, {"member": "e⁻ + TiCp(OMe) → Ti(OMe) + Cp⁻", "note": "The methods disagree on the spin of Ti(OMe): the doublet is lower in ωB97M-V, by up to 0.06 eV. The relaxed Ti(OMe) is taken as the quartet in every method.", "ωB97M-V": 2.79, "PBE0-D3(BJ)": 2.77, "r²SCAN-D4": 2.77, "B2GP-PLYP-D3(BJ)": 2.9, "CCSD(T)": 3.09}, {"member": "e⁻ + TiCp(OMe)2 → Ti(OMe)2 + Cp⁻", "ωB97M-V": 2.24, "PBE0-D3(BJ)": 2.24, "r²SCAN-D4": 2.31, "B2GP-PLYP-D3(BJ)": 2.25}, {"member": "e⁻ + TiCp(OMe)3 → Ti(OMe)3 + Cp⁻", "ωB97M-V": 1.05, "PBE0-D3(BJ)": 1.16, "r²SCAN-D4": 1.39, "B2GP-PLYP-D3(BJ)": 1.36}], "agreement": {"margin": 0.05, "all methods": {"on_each_member's_sign": {"agree": 4, "disagree": 0}, "on_each_pair's_order": {"agree": 5, "disagree": 1}}, "PBE0-D3(BJ) against ωB97M-V": {"on_each_member's_sign": {"agree": 4, "disagree": 0}, "on_each_pair's_order": {"agree": 6, "disagree": 0}, "mean_difference": 0.137, "mean_absolute_difference_as_percent_of_the_mean_size": 7.7, "mean_absolute_difference_in_changes_between_members_as_percent_of_their_mean_size": 26.5}, "r²SCAN-D4 against ωB97M-V": {"on_each_member's_sign": {"agree": 4, "disagree": 0}, "on_each_pair's_order": {"agree": 5, "disagree": 1}, "mean_difference": 0.292, "mean_absolute_difference_as_percent_of_the_mean_size": 15.8, "mean_absolute_difference_in_changes_between_members_as_percent_of_their_mean_size": 45.6}, "B2GP-PLYP-D3(BJ) against ωB97M-V": {"on_each_member's_sign": {"agree": 4, "disagree": 0}, "on_each_pair's_order": {"agree": 6, "disagree": 0}, "mean_difference": 0.122, "mean_absolute_difference_as_percent_of_the_mean_size": 6.4, "mean_absolute_difference_in_changes_between_members_as_percent_of_their_mean_size": 16.2}, "CCSD(T) against ωB97M-V": {"on_each_member's_sign": {"agree": 2, "disagree": 0}, "on_each_pair's_order": {"agree": 1, "disagree": 0}, "mean_difference": 0.245, "mean_absolute_difference_as_percent_of_the_mean_size": 11.2, "mean_absolute_difference_in_changes_between_members_as_percent_of_their_mean_size": 9.2}}}, {"quantity": "the threshold at 0 K of dissociative ionisation, in eV", "methods_and_checks": ["A threshold is the least energy that an electron has to bring for the parts at rest, with no barrier or resonance calculated, and a negative one means that the step gives out energy. Single points in PySCF, in a triple-zeta basis with diffuse functions (quadruple zeta for CCSD(T)), on ωB97X-D3(BJ) structures, with a shared spin–orbit shift and, unless the value is vertical, zero-point energy. A member may never have been made. Each ion has the lowest form that any start reached. Other isomers weren't searched for, and may lie lower. The check that follows covers only the members that are marked as within it. On 16 measured thresholds of dissociative ionisation (of halomethanes, three hydrides and three carbonyls), ωB97M-V is off by a mean of 0.25 eV (2.1%), which passes the limit of 3% that was set beforehand, as do its trends."], "members": [{"member": "e⁻ + TiCp → Ti⁺ + Cp + 2 e⁻", "note": "ωB97M-V is 0.70 eV from CCSD(T) for this value, so the main value is unsure. The doublet of TiCp lies too close to its quartet to be sure of its spin.", "ωB97M-V": 9.98, "PBE0-D3(BJ)": 10.2, "r²SCAN-D4": 10.18, "B2GP-PLYP-D3(BJ)": 10.31, "CCSD(T)": 10.68}, {"member": "e⁻ + TiCp(OMe) → Ti(OMe)⁺ + Cp + 2 e⁻", "ωB97M-V": 10.62, "PBE0-D3(BJ)": 10.61, "r²SCAN-D4": 10.5, "B2GP-PLYP-D3(BJ)": 10.71, "CCSD(T)": 10.9}, {"member": "e⁻ + TiCp(OMe)2 → Ti(OMe)2⁺ + Cp + 2 e⁻", "ωB97M-V": 10.37, "PBE0-D3(BJ)": 10.35, "r²SCAN-D4": 10.33, "B2GP-PLYP-D3(BJ)": 10.42}, {"member": "e⁻ + TiCp(OMe)3 → Ti(OMe)3⁺ + Cp + 2 e⁻", "ωB97M-V": 9.6, "PBE0-D3(BJ)": 9.52, "r²SCAN-D4": 9.48, "B2GP-PLYP-D3(BJ)": 9.62}], "agreement": {"margin": 0.05, "all methods": {"on_each_member's_sign": {"agree": 4, "disagree": 0}, "on_each_pair's_order": {"agree": 6, "disagree": 0}}, "PBE0-D3(BJ) against ωB97M-V": {"on_each_member's_sign": {"agree": 4, "disagree": 0}, "on_each_pair's_order": {"agree": 6, "disagree": 0}, "mean_difference": 0.0275, "mean_absolute_difference_as_percent_of_the_mean_size": 0.8, "mean_absolute_difference_in_changes_between_members_as_percent_of_their_mean_size": 26.4}, "r²SCAN-D4 against ωB97M-V": {"on_each_member's_sign": {"agree": 4, "disagree": 0}, "on_each_pair's_order": {"agree": 6, "disagree": 0}, "mean_difference": -0.02, "mean_absolute_difference_as_percent_of_the_mean_size": 1.2, "mean_absolute_difference_in_changes_between_members_as_percent_of_their_mean_size": 30.1}, "B2GP-PLYP-D3(BJ) against ωB97M-V": {"on_each_member's_sign": {"agree": 4, "disagree": 0}, "on_each_pair's_order": {"agree": 6, "disagree": 0}, "mean_difference": 0.123, "mean_absolute_difference_as_percent_of_the_mean_size": 1.2, "mean_absolute_difference_in_changes_between_members_as_percent_of_their_mean_size": 28.1}, "CCSD(T) against ωB97M-V": {"on_each_member's_sign": {"agree": 2, "disagree": 0}, "on_each_pair's_order": {"agree": 1, "disagree": 0}, "mean_difference": 0.49, "mean_absolute_difference_as_percent_of_the_mean_size": 4.8, "mean_absolute_difference_in_changes_between_members_as_percent_of_their_mean_size": 65.6}}}, {"quantity": "the threshold at 0 K of dissociative attachment, with the electron on what remains, in eV", "methods_and_checks": ["A threshold is the least energy that an electron has to bring for the parts at rest, with no barrier or resonance calculated, and a negative one means that the step gives out energy. Single points in PySCF, in a triple-zeta basis with diffuse functions (quadruple zeta for CCSD(T)), on ωB97X-D3(BJ) structures, with a shared spin–orbit shift and, unless the value is vertical, zero-point energy. A member may never have been made. Each ion has the lowest form that any start reached. Other isomers weren't searched for, and may lie lower. Thresholds of attachment aren't checked against measurements."], "members": [{"member": "e⁻ + TiCp → Ti⁻ + Cp", "note": "ωB97M-V is 0.37 eV from CCSD(T) for this value, so the main value is unsure. The doublet of TiCp lies too close to its quartet to be sure of its spin.", "ωB97M-V": 3.33, "PBE0-D3(BJ)": 3.4, "r²SCAN-D4": 3.24, "B2GP-PLYP-D3(BJ)": 3.61, "CCSD(T)": 3.7}, {"member": "e⁻ + TiCp(OMe) → Ti(OMe)⁻ + Cp", "ωB97M-V": 3.8, "PBE0-D3(BJ)": 3.89, "r²SCAN-D4": 3.9, "B2GP-PLYP-D3(BJ)": 4.03, "CCSD(T)": 4.02}, {"member": "e⁻ + TiCp(OMe)2 → Ti(OMe)2⁻ + Cp", "note": "In the reference determinant of B2GP-PLYP-D3(BJ), Ti(OMe)2⁻ is a mixture of spins (⟨S²⟩ is 1.08, against 0.75 for a pure doublet), which makes B2GP-PLYP-D3(BJ) less sure.", "ωB97M-V": 3.44, "PBE0-D3(BJ)": 3.58, "r²SCAN-D4": 3.65, "B2GP-PLYP-D3(BJ)": 3.7}, {"member": "e⁻ + TiCp(OMe)3 → Ti(OMe)3⁻ + Cp", "ωB97M-V": 2.77, "PBE0-D3(BJ)": 2.98, "r²SCAN-D4": 3.12, "B2GP-PLYP-D3(BJ)": 3.23}], "agreement": {"margin": 0.05, "all methods": {"on_each_member's_sign": {"agree": 4, "disagree": 0}, "on_each_pair's_order": {"agree": 6, "disagree": 0}}, "PBE0-D3(BJ) against ωB97M-V": {"on_each_member's_sign": {"agree": 4, "disagree": 0}, "on_each_pair's_order": {"agree": 6, "disagree": 0}, "mean_difference": 0.128, "mean_absolute_difference_as_percent_of_the_mean_size": 3.8, "mean_absolute_difference_in_changes_between_members_as_percent_of_their_mean_size": 14.7}, "r²SCAN-D4 against ωB97M-V": {"on_each_member's_sign": {"agree": 4, "disagree": 0}, "on_each_pair's_order": {"agree": 6, "disagree": 0}, "mean_difference": 0.143, "mean_absolute_difference_as_percent_of_the_mean_size": 5.6, "mean_absolute_difference_in_changes_between_members_as_percent_of_their_mean_size": 44.7}, "B2GP-PLYP-D3(BJ) against ωB97M-V": {"on_each_member's_sign": {"agree": 4, "disagree": 0}, "on_each_pair's_order": {"agree": 6, "disagree": 0}, "mean_difference": 0.308, "mean_absolute_difference_as_percent_of_the_mean_size": 9.2, "mean_absolute_difference_in_changes_between_members_as_percent_of_their_mean_size": 22.2}, "CCSD(T) against ωB97M-V": {"on_each_member's_sign": {"agree": 2, "disagree": 0}, "on_each_pair's_order": {"agree": 1, "disagree": 0}, "mean_difference": 0.295, "mean_absolute_difference_as_percent_of_the_mean_size": 8.3, "mean_absolute_difference_in_changes_between_members_as_percent_of_their_mean_size": 31.9}}}]}